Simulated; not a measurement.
{"formula": "LaRhPdP2", "space_group": "P4/nmm", "property": "optical response and colour of a metal", "method": {"name": "r²SCAN", "program": "dft", "known_error": "In our tests on 21 metals, its reflectance near 633 nm missed the measured one by 4 percentage points in the median, but by 19 to 28 in copper, TiN and AuAl₂, and in an earlier test by 38 in VN."}, "notes": ["The spectrum is that of independent particles, without local fields or spin–orbit coupling. The free electrons' damping isn't calculated, but taken as 0.1 eV. The transitions between bands are smeared by 0.1 eV, and their lifetimes, which would smooth peaks and dips, are left out.", "A reflectance is a flat surface's at normal incidence, and the colour is that of its mirror reflection in daylight. They and ε are means over polarisations. The film is free-standing and has that mean ε, and the sunlight is AM1.5G. The sphere is far smaller than the wavelength, and a value for a range is a mean over photon energy. The dip is the lowest clear local minimum from 390 to 750 nm, and its place is only rough.", "r²SCAN misplaces the f levels of La, so the transitions from or to them are unreliable.", "The lowest plasmon is taken as the first energy at which ε₁ rises through zero with an ε₂ under 2, or under 5 if that zero is sharp. The strongest peak of energy loss can lie far higher. Over 8 eV ε₁ often grazes zero, so the plasmon can be many eV wide, and another zero could have counted. Its energy hasn't been tested against measurement."], "values": {"unscreened_plasma_energy_of_free_electrons_eV": 4.26, "least_unscreened_plasma_energy_over_polarisations_eV": 2.76, "polarisation_of_plasmon_and_onset": "across c", "lowest_plasmon_eV": 16.49, "interband_onset_eV": null, "reflectance_percent": {"450 nm": 38, "550 nm": 37, "633 nm": 46, "650 nm": 48}, "permittivity_at_633_nm": {"ε1": -0.72, "ε2": 12}, "dip_in_reflectance": {"wavelength_nm": 490, "reflectance_percent": 34}, "interband_ε2": {"0.5 eV": 47, "0.75 eV": 30, "1 eV": 21, "1.25 eV": 19, "1.5 eV": 17, "2 eV": 11, "3 eV": 12, "5 eV": 8.4}, "plasmonic_quality_−ε1/ε2_at_633_nm": 0.06, "colour_CIELAB": {"L*": 68, "a*": 8, "b*": 2, "C*": 8}, "sunlight_absorbed_by_an_opaque_piece_percent": 49, "daylight_through_a_10_nm_film_percent": 42, "width_of_hyperbolic_range_eV": 0.0, "absorption_of_a_small_sphere_in_water_um2_per_um3": {"400 to 700 nm": 17, "700 to 1350 nm": 7.9}, "mean_interband_ε2_from_800_to_2500_nm": 25}, "structure": {"origin_choice": 2, "cell": {"a": 4.27, "c": 9.58}, "sites": [["La", "2c", 0.25, 0.25, 0.2555], ["Rh", "2c", 0.25, 0.25, 0.6054], ["Pd", "2a", 0.75, 0.25, 0], ["P", "2b", 0.75, 0.25, 0.5], ["P", "2c", 0.25, 0.25, 0.8563]], "relaxed_in": "r²SCAN", "starting_structure": "a guess, made by putting other elements into another crystal's structure, and relaxing or resizing it with learned potentials"}, "ground_state": {"method": "r²SCAN", "program": "dft", "energy_above_hull_meV_per_atom": 0, "magnetic_order": "none"}, "notes_on_the_results": {"notes": ["The free electrons' plasma energy is 4.26 eV (4.8 across c and 2.8 along c). The plasmon is given for light polarised across c, where the crystal conducts best. That polarisation's ε₁ first rises through zero at 1.99 eV, but with an ε₂ of 8.8 that is too damped to count as a plasmon. The lowest zero that is sharp, or has little loss, is the plasmon at 16.49 eV.", "Up to 8 eV, the mean ε₂ of the transitions between bands has local peaks of 48 at 0.5 eV, 12 at 3.0 eV and 8.5 at 7.1 eV. For light polarised across c, the ε₂ of the transitions between bands is already over 1 at 0.3 eV, the lowest energy that is looked at, so no onset is given. A clear window, in which it stays under 1 just above the plasmon, is looked for only where the plasmon lies under 5 eV.", "At 633 nm, by axis, ε is −0.48 + 9.1i across c and −1.2 + 18i along c. Depending on the polarisation, it reflects 42% across c and 53% along c, a contrast of 11 points.", "Between 0.5 and 5 eV, a small sphere of it in water absorbs with its most prominent peak at 2.16 eV, where its cross-section for each volume is 19 μm² per μm³ and ε is 1.8 + 7.6i for the polarisation that absorbs most. By 5 eV that cross-section has risen further, to 48. The sphere's plasmon needs ε₁ near −3.5 and a small ε₂.", "From 0.90 eV to 1.43 eV, ε₁ is negative for one polarisation and positive for another, and that is the widest of several such stretches. But to count as hyperbolic it has to be larger in size than ε₂ in both, and no such range is 0.05 eV wide. Within that stretch it comes nearest at 1.20 eV, where ε is −7.3 + 17i across c and 3.7 + 28i along c."]}, "run_times": {"this_property": ["r²SCAN single point with independent-particle optics (10 atoms, 384 k-points, 192-point k-mesh for the optics, 154 bands, k·p interpolation between the k-points): 94 s on 4 vCPUs (AMD EPYC)."]}}